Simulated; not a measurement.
{"formula": "Yb2Ti2O7", "space_group": "Fd-3m", "property": "relaxed structure and ground state", "method": {"name": "r²SCANh", "program": "dft", "in_general": "The crystal is relaxed with density functional theory in a plane-wave PAW code, using r²SCANh, a hybrid of r²SCAN with a tenth of exact exchange, with spin. DFT starts from a learned potential's guess (PET-MAD or PET-OMat) where that lies near the starting structure, and from the starting structure too where the guess goes far. A few collinear magnetic orders are tried wherever a moment survives, and the relaxation keeps the starting symmetry unless such an order lowers it. All this is at 0 K, for perfectly ordered crystals, without zero-point energy, spin–orbit coupling, a Hubbard U or long-range dispersion forces. Here r²SCAN relaxes each crystal first and searches its magnetic orders. r²SCANh then relaxes it again on a coarser k-mesh, and its energy is corrected to the usual mesh by the change that r²SCAN shows between the two. That leaves an error of about 2 meV per atom in an insulator, and up to 20 in a metal. Where both functionals give a crystal no moments and a gap of over 0.15 eV, and r²SCAN shows that the coarser mesh displaces its structure, that is corrected in the same way."}, "notes": ["Yb's 4f electrons are in the valence. Functionals often place such levels poorly, and we haven't tested r²SCANh on them."], "values": {"volume_Å3_per_atom": 11.33, "density_g_per_cm3": 7.38, "band_gap_eV": 2.72, "least_direct_gap_eV": 2.72, "magnetic_order": "ferromagnetic", "net_spin_moment_μB_per_formula_unit": 2.0, "largest_atomic_spin_moment_μB": 0.96}, "structure": {"origin_choice": 2, "cell": {"a": 9.99}, "sites": [["Yb", "16c", 0, 0, 0], ["Ti", "16d", 0.5, 0.5, 0.5], ["O", "8a", 0.125, 0.125, 0.125], ["O", "48f", 0.4185, 0.125, 0.125]], "relaxed_in": "r²SCANh", "starting_structure": "a measured one from the Crystallography Open Database", "before_relaxation": {"space_group": "Fd-3m", "origin_choice": 2, "cell": {"a": 10.034}, "sites": [["Yb", "16c", 0, 0, 0], ["Ti", "16d", 0.5, 0.5, 0.5], ["O", "8a", 0.125, 0.125, 0.125], ["O", "48f", 0.419, 0.125, 0.125]]}}, "measured": ["Measured at 293 K: a = 10.034 Å (Uno et al., Journal of the Ceramic Society of Japan 126, 341, 2018; COD 1549366). The relaxed volume is 1.3% smaller. In the measured cell, the relaxed fractional coordinates put every atom within 0.01 Å of its measured place."], "notes_on_the_results": {"notes": ["Relaxed Yb₂Ti₂O₇: space group Fd-3m, 22 atoms in the primitive cell, 11.33 Å³ per atom, 7.38 g/cm³", "Neighbours: Yb has 8 O (2 at 2.16 and 6 at 2.44 Å, the nearest two 180° apart). Ti has 6 O at 1.94 Å [TiO₆ octahedron, angles 83 to 97°]. O1 has 4 Yb at 2.16 Å. O2 has 2 Ti at 1.94 Å (131° apart) and 2 Yb at 2.44 Å. The shortest Yb–Yb distance is 3.53 Å, Yb–Ti 3.53 Å and Ti–Ti 3.53 Å.", "Formation energy: −3.542 eV per atom, from fcc Yb (space group Fm-3m), hcp Ti (space group P6_3/mmc) and O₂ molecules.", "Magnetism: ferromagnetic, with a net moment of 2.00 μB per formula unit (μ₀M = 0.187 T). The moments within atomic spheres, whose radii are about 0.4 of each atom's shortest bond and so grow with it, are Yb 0.96 μB. r²SCAN searched the magnetic orders from six collinear starts, and its best with opposed spins was then relaxed in r²SCANh too. In r²SCANh that lies 0.2 meV per Yb above parallel spins, which is too little to rank them. In r²SCAN itself, the best order with opposed spins lies 0.7 meV per Yb above parallel spins.", "r²SCAN had relaxed the crystal to 11.42 Å³ per atom.", "Band gap (r²SCANh): 2.72 eV, direct, at Γ. Both edges belong to the minority spin. On this structure r²SCAN's gap is 0.68 eV, and direct."]}, "run_times": {"this_calculation": ["r²SCAN single point, 9 runs: from 7 s (22 atoms, 4×4×4 k-mesh, light settings) to 7.1 min (44 atoms, 16 k-points, spin-polarised) on 4 vCPUs, summing to 13 min.", "r²SCAN single point, 5 runs (spin-polarised): from 28 s (44 atoms, 32 k-points, light settings) to 3.8 min (44 atoms, 72 k-points) on 16 vCPUs, summing to 8.8 min.", "r²SCAN relaxation (22 atoms, 4×4×4 k-mesh, spin-polarised, 6 steps): 52 s on 16 vCPUs (Intel Xeon).", "r²SCANh single point, 3 runs (22 atoms, spin-polarised): from 73 s (32 k-points) to 1.8 min (3×3×3 k-mesh) on 16 vCPUs, summing to 4.5 min.", "r²SCANh single point, 2 runs (44 atoms, 16 k-points, spin-polarised): 6.9 to 15 min each on 32 vCPUs (AMD EPYC).", "PBEsol+U single point, 2 runs (spin-polarised): 9 s (22 atoms, 2×2×2 k-mesh) and 48 s (44 atoms, 4 k-points) on 4 vCPUs (AMD EPYC).", "r²SCANh relaxation (22 atoms, 32 k-points, spin-polarised, 4 steps): 5.5 min on 16 vCPUs (Intel Xeon).", "r²SCANh relaxation (44 atoms, 16 k-points, spin-polarised, 4 steps): 22 min on 32 vCPUs (AMD EPYC).", "r²SCAN single point with band energies, 2 runs (22 atoms, 6×6×6 k-mesh, spin-polarised): 36 s (bands at 2 k-points) and 45 s (bands at 29 k-points) on 16 vCPUs (Intel Xeon).", "r²SCANh single point with band energies (22 atoms, 3×3×3 k-mesh, bands at 1 k-point, spin-polarised): 2.4 min on 16 vCPUs (Intel Xeon).", "Together these used 30 vCPU-hours."]}}